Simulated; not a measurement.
{"formula": "Na2ScPuS4", "space_group": "P2/m", "property": "magnetic ground state among collinear orders", "method": {"name": "r²SCAN", "program": "dft", "known_error": "On compounds of Ce, Yb and the actinides in our tests, it told rightly whether a magnet has a net moment or is an antiferromagnet in 29 of 41, and gave moments to 30 of 43 that have no magnetic order."}, "notes": ["The moments are spins alone, and a site's is that within a sphere whose radius is about 0.4 of its atom's shortest bond.", "The values with spin–orbit coupling rest on a further run, with no atom moved and the spins started along c. All the others leave it out. A small change in an actinide's spin doesn't show that the coupling matters little.", "A partly filled 5f shell has several states in r²SCAN, and a calculation can end in one that is up to 0.1 eV per atom above the lowest, with another gap and another ranking of the magnetic orders.", "The moments on plutonium are the spins alone, without the orbital moment, which opposes the spin and is usually as large or larger. The real moments on plutonium, and their order, may be quite different, or they may vanish. With five 5f electrons plutonium's real moment is about 1 μB at most, and with six it is zero, so a larger spin here doesn't mean a larger real moment.", "r²SCAN puts the filled 5f levels of plutonium too high and the empty ones too low, so the real gap may be much wider than r²SCAN's.", "With spin–orbit coupling a gap in r²SCAN is usually too narrow, so it needn't be nearer the real one than the gap without."], "caution": "Some of these results are doubtful; see the notes after them.", "structure": {"cell": {"a": 6.84, "b": 3.914, "c": 6.952, "beta": 108.86}, "sites": [["Na", "1a", 0, 0, 0], ["Na", "1e", 0.5, 0.5, 0], ["Sc", "1f", 0, 0.5, 0.5], ["Pu", "1g", 0.5, 0, 0.5], ["S", "2m", 0.2253, 0, 0.7199], ["S", "2n", 0.2395, 0.5, 0.2727]], "relaxed_in": "r²SCAN", "starting_structure": "a calculated one from the Alexandria database"}, "values": {"magnetic_order": "antiferromagnetic", "kind_of_order_is_decided_in_this_method": true, "net_moment_μB_per_formula_unit": 0.0, "site_moments_μB": {"Pu": [4.68, -4.68]}, "with_spin_orbit": {"sizes_of_spin_moments_μB": {"Pu": 4.5}}, "without_it_on_the_same_k_points": {"sizes_of_spin_moments_μB": {"Pu": 4.68}}, "list_of_orders": [{"order": "the ground state's order (spins opposed in all of the Pu–Pu pairs at 3.94 Å, all at 6.79 Å and none at 6.96 Å)", "energy_meV_per_magnetic_atom": -2.8}, {"order": "spins opposed in none of the Pu–Pu pairs at 3.94 Å, none at 6.79 Å and all at 6.96 Å", "energy_meV_per_magnetic_atom": -0.6}, {"order": "parallel spins", "energy_meV_per_magnetic_atom": 0}, {"order": "spins opposed in all of the Pu–Pu pairs at 3.94 Å, all at 6.79 Å and all at 6.96 Å", "energy_meV_per_magnetic_atom": 0.3}]}, "ground_state": {"method": "r²SCAN", "program": "dft", "energy_above_hull_meV_per_atom": 22}, "notes_on_the_results": {"notes": ["By their coarse meshes of k-points, the list's energies can be several meV off.", "Spins are opposed in all of the Pu–Pu pairs at 3.91 Å. The spins form alternating (110) layers, 3.3 Å apart.", "This is the lowest state found from eight collinear starts. The list's distances and energies, per Pu, are from rougher runs with fewer k-points, on the structure relaxed from parallel spins. With the two compared states relaxed and with the full k-points, this state lies 7.0 meV per Pu below parallel spins. The list leaves out further states, from +0.3 up."]}}